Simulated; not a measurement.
{"material": "amorphous Hf₀.₇Mg₀.₃O₁.₄₆N₀.₁₆ on GaN", "family": "amorphous insulators on GaN and silicon carbide", "design": {"channel": "GaN", "host": "Hf", "guest": "Mg", "share": 0.3, "nitrogen": 0.1}, "what": "one periodic stack of amorphous Hf₀.₇Mg₀.₃O₁.₄₆N₀.₁₆ and GaN(0001), with two interfaces", "formula": "Ga120Hf30Mg13H18N128O70", "method": "Quenched from the melt with the learned potential PET-MAD, and partly relaxed in r²SCAN with the channel's inner planes held. The barriers use this stack's line-up, HSE06 edges for the channel, and dielectric-dependent PBE0 edges for the vibrating glass. The channel is two mirrored halves, whose backs are capped with hydrogen and face each other across a gap.", "check_against_measurements": {"summary": "Barriers for holes were compared with 18 photoemission values from three groups, mostly of simple oxides on GaN. A change of insulator within one group's values was 0.63 eV off, against 1.03 eV for predicting no change, but among the metal oxides alone it was hardly better than predicting no change. Barriers for electrons failed the same check (1.6 eV off, no better than no change), and oxynitrides, the interface's own dipole and the other properties are unchecked.", "properties": {"barrier for holes": {"bar": "missed, with an error in a change of 0.63 eV, where 0.5 was allowed and predicting no change gives 1.03", "least_change_taken_as_resolved": "0.65 eV"}}, "failed": {"barrier for electrons": "an error in a change of 1.63 eV, against a bar of 0.50 and 1.60 for predicting no change"}}, "known_limit": "Against 12 measured cases on GaN and SiC, ten of this method's conduction edges were within about 0.8 eV, as often high as low. MgO's was about 3 eV too low, and that of an oxide of Al and Ti 1.5 eV too high. So a change in the barrier for electrons between insulators was no better than predicting none.", "caveats": ["By our own rule, a cell is partly crystallised if its cations' strongest Bragg peak is over half a perfect crystal's. Glassy ones have 0.15 to 0.4 of it, and some lie between.", "The hybrid's gaps of these glasses can miss those of real films by about 2 eV either way. Silica's is 9.9 eV against a measured 8.9 (Afanas'ev and Stesmans, 2000), and MgO's barriers on GaN are 2.3 eV for holes and 0.1 for electrons, against a measured 1.2 and 2.8 (Supardan and colleagues, 2019)."], "against_photoemission": "This very pair wasn't compared. In the check's HfO₂ on GaN, the barrier for holes is 0.31 eV above the median of 2 series of measurements (whose values span 1.3 eV). Nitrogen moves the valence edge, and this design may miss by another amount.", "quench_ps": 13.8, "partly_crystallised": false, "strongest_bragg_peak_of_the_cations": 0.317, "barriers_ev": {"electrons": 1.641, "holes": 0.666}, "r2scan_gap_at_one_k_point_ev": 2.388, "largest_force_left_ev_angstrom": 0.135, "structure_from_learned_potential": {"lattice_angstrom": [[9.567, 5.524, 0.0], [-9.567, 5.524, 0.0], [0.0, 0.0, 46.289]], "sites_fractional": [["Ga", 0.9957, 0.4974, 0.6066], ["Ga", 0.1632, 0.8328, 0.6063], ["Ga", 0.9965, 0.9994, 0.6061], ["Ga", 0.1609, 0.3336, 0.6068], ["Ga", 0.3312, 0.6676, 0.6069], ["Ga", 0.3269, 0.1655, 0.6036], ["Ga", 0.4922, 0.4972, 0.6071], ["Ga", 0.6634, 0.8315, 0.6057], ["Ga", 0.4967, 0.9967, 0.6052], ["Ga", 0.6638, 0.3336, 0.6033], ["Ga", 0.8292, 0.6649, 0.6043], ["Ga", 0.8301, 0.1625, 0.6048], ["N", 0.1628, 0.6648, 0.5932], ["N", 0.3296, 0.998, 0.5919], ["N", 0.161, 0.1677, 0.5923], ["N", 0.3286, 0.4996, 0.5931], ["N", 0.4976, 0.8322, 0.592], ["N", 0.4948, 0.3336, 0.5916], ["N", 0.6602, 0.6619, 0.5923], ["N", 0.8301, 0.9964, 0.5916], ["N", 0.663, 0.1646, 0.5921], ["N", 0.8322, 0.4989, 0.5916], ["N", 0.9974, 0.8324, 0.5921], ["N", 0.9962, 0.3332, 0.5921], ["Ga", 0.1664, 0.6663, 0.5505], ["Ga", 0.3328, 0.9993, 0.5497], ["Ga", 0.1654, 0.1671, 0.5499], ["Ga", 0.3329, 0.5, 0.5505], ["Ga", 0.4998, 0.8329, 0.5499], ["Ga", 0.4992, 0.3342, 0.5495], ["Ga", 0.6654, 0.6658, 0.55], ["Ga", 0.833, 0.9992, 0.5498], ["Ga", 0.6663, 0.166, 0.5497], ["Ga", 0.834, 0.5001, 0.5495], ["Ga", 0.0001, 0.8335, 0.5499], ["Ga", 1.0, 0.3338, 0.55], ["N", 0.0, 0.5, 0.5362], ["N", 0.1667, 0.8333, 0.5362], ["N", 0.0, 0.0, 0.5362], ["N", 0.1667, 0.3333, 0.5362], ["N", 0.3333, 0.6667, 0.5362], ["N", 0.3333, 0.1667, 0.5362], ["N", 0.5, 0.5, 0.5362], ["N", 0.6667, 0.8333, 0.5362], ["N", 0.5, 0.0, 0.5362], ["N", 0.6667, 0.3333, 0.5362], ["N", 0.8333, 0.6667, 0.5362], ["N", 0.8333, 0.1667, 0.5362], ["Ga", 0.0, 0.5, 0.4939], ["Ga", 0.1667, 0.8333, 0.4939], ["Ga", 0.0, 0.0, 0.4939], ["Ga", 0.1667, 0.3333, 0.4939], ["Ga", 0.3333, 0.6667, 0.4939], ["Ga", 0.3333, 0.1667, 0.4939], ["Ga", 0.5, 0.5, 0.4939], ["Ga", 0.6667, 0.8333, 0.4939], ["Ga", 0.5, 0.0, 0.4939], ["Ga", 0.6667, 0.3333, 0.4939], ["Ga", 0.8333, 0.6667, 0.4939], ["Ga", 0.8333, 0.1667, 0.4939], ["N", 0.1667, 0.6667, 0.4801], ["N", 0.3333, 1.0, 0.4801], ["N", 0.1667, 0.1667, 0.4801], ["N", 0.3333, 0.5, 0.4801], ["N", 0.5, 0.8333, 0.4801], ["N", 0.5, 0.3333, 0.4801], ["N", 0.6667, 0.6667, 0.4801], ["N", 0.8333, 1.0, 0.4801], ["N", 0.6667, 0.1667, 0.4801], ["N", 0.8333, 0.5, 0.4801], ["N", 0.0, 0.8333, 0.4801], ["N", 1.0, 0.3333, 0.4801], ["Ga", 0.1667, 0.6667, 0.4378], ["Ga", 0.3333, 1.0, 0.4378], ["Ga", 0.1667, 0.1667, 0.4378], ["Ga", 0.3333, 0.5, 0.4378], ["Ga", 0.5, 0.8333, 0.4378], ["Ga", 0.5, 0.3333, 0.4378], ["Ga", 0.6667, 0.6667, 0.4378], ["Ga", 0.8333, 1.0, 0.4378], ["Ga", 0.6667, 0.1667, 0.4378], ["Ga", 0.8333, 0.5, 0.4378], ["Ga", 0.0, 0.8333, 0.4378], ["Ga", 1.0, 0.3333, 0.4378], ["N", 0.0, 0.5, 0.424], ["N", 0.1667, 0.8333, 0.424], ["N", 0.0, 0.0, 0.424], ["N", 0.1667, 0.3333, 0.424], ["N", 0.3333, 0.6667, 0.424], ["N", 0.3333, 0.1667, 0.424], ["N", 0.5, 0.5, 0.424], ["N", 0.6667, 0.8333, 0.424], ["N", 0.5, 0.0, 0.424], ["N", 0.6667, 0.3333, 0.424], ["N", 0.8333, 0.6667, 0.424], ["N", 0.8333, 0.1667, 0.424], ["Ga", 0.0, 0.5, 0.3817], ["Ga", 0.1667, 0.8333, 0.3817], ["Ga", 0.0, 0.0, 0.3817], ["Ga", 0.1667, 0.3333, 0.3817], ["Ga", 0.3333, 0.6667, 0.3817], ["Ga", 0.3333, 0.1667, 0.3817], ["Ga", 0.5, 0.5, 0.3817], ["Ga", 0.6667, 0.8333, 0.3817], ["Ga", 0.5, 0.0, 0.3817], ["Ga", 0.6667, 0.3333, 0.3817], ["Ga", 0.8333, 0.6667, 0.3817], ["Ga", 0.8333, 0.1667, 0.3817], ["N", 0.1667, 0.6667, 0.3679], ["N", 0.3333, 1.0, 0.3679], ["N", 0.1667, 0.1667, 0.3679], ["N", 0.3333, 0.5, 0.3679], ["N", 0.5, 0.8333, 0.3679], ["N", 0.5, 0.3333, 0.3679], ["N", 0.6667, 0.6667, 0.3679], ["N", 0.8333, 1.0, 0.3679], ["N", 0.6667, 0.1667, 0.3679], ["N", 0.8333, 0.5, 0.3679], ["N", 0.0, 0.8333, 0.3679], ["N", 1.0, 0.3333, 0.3679], ["H", 0.3333, 1.0, 0.3458], ["H", 0.1667, 0.1667, 0.3458], ["H", 0.3333, 0.5, 0.3458], ["H", 0.5, 0.8333, 0.3458], ["H", 0.6667, 0.6667, 0.3458], ["H", 0.6667, 0.1667, 0.3458], ["H", 0.8333, 0.5, 0.3458], ["H", 0.0, 0.8333, 0.3458], ["H", 1.0, 0.3333, 0.3458], ["Ga", 0.003, 0.4988, 0.0002], ["Ga", 0.1689, 0.8357, 0.0014], ["Ga", 0.0028, 0.998, 0.0016], ["Ga", 0.1698, 0.3321, 0.0002], ["Ga", 0.3336, 0.6645, 0.9989], ["Ga", 0.3335, 0.1654, 0.0], ["Ga", 0.5048, 0.5018, 0.0013], ["Ga", 0.6679, 0.8288, 0.0016], ["Ga", 0.5023, 0.9947, 0.9994], ["Ga", 0.6681, 0.3285, 0.9991], ["Ga", 0.8344, 0.6626, 0.9996], ["Ga", 0.8338, 0.1629, 0.0012], ["N", 0.1673, 0.6654, 0.0137], ["N", 0.3384, 0.0014, 0.0136], ["N", 0.1674, 0.1661, 0.0146], ["N", 0.3352, 0.4994, 0.0136], ["N", 0.5003, 0.8282, 0.0139], ["N", 0.5032, 0.3324, 0.0131], ["N", 0.6709, 0.6649, 0.0148], ["N", 0.8342, 0.9967, 0.0146], ["N", 0.6671, 0.1633, 0.014], ["N", 0.8351, 0.496, 0.0132], ["N", 0.9985, 0.8292, 0.0141], ["N", 0.0025, 0.3327, 0.0135], ["Ga", 0.1669, 0.6663, 0.056], ["Ga", 0.3346, 0.0007, 0.056], ["Ga", 0.167, 0.1669, 0.0565], ["Ga", 0.3336, 0.5004, 0.056], ["Ga", 0.4997, 0.8326, 0.056], ["Ga", 0.5007, 0.333, 0.0558], ["Ga", 0.6675, 0.6665, 0.0566], ["Ga", 0.8335, 0.9996, 0.0565], ["Ga", 0.6664, 0.1663, 0.056], ["Ga", 0.8335, 0.4994, 0.0558], ["Ga", 0.9994, 0.8323, 0.0563], ["Ga", 0.0006, 0.3335, 0.0561], ["N", 0.0, 0.5, 0.0699], ["N", 0.1667, 0.8333, 0.0699], ["N", 0.0, 0.0, 0.0699], ["N", 0.1667, 0.3333, 0.0699], ["N", 0.3333, 0.6667, 0.0699], ["N", 0.3333, 0.1667, 0.0699], ["N", 0.5, 0.5, 0.0699], ["N", 0.6667, 0.8333, 0.0699], ["N", 0.5, 0.0, 0.0699], ["N", 0.6667, 0.3333, 0.0699], ["N", 0.8333, 0.6667, 0.0699], ["N", 0.8333, 0.1667, 0.0699], ["Ga", 0.0, 0.5, 0.1122], ["Ga", 0.1667, 0.8333, 0.1122], ["Ga", 0.0, 0.0, 0.1122], ["Ga", 0.1667, 0.3333, 0.1122], ["Ga", 0.3333, 0.6667, 0.1122], ["Ga", 0.3333, 0.1667, 0.1122], ["Ga", 0.5, 0.5, 0.1122], ["Ga", 0.6667, 0.8333, 0.1122], ["Ga", 0.5, 0.0, 0.1122], ["Ga", 0.6667, 0.3333, 0.1122], ["Ga", 0.8333, 0.6667, 0.1122], ["Ga", 0.8333, 0.1667, 0.1122], ["N", 0.1667, 0.6667, 0.126], ["N", 0.3333, 1.0, 0.126], ["N", 0.1667, 0.1667, 0.126], ["N", 0.3333, 0.5, 0.126], ["N", 0.5, 0.8333, 0.126], ["N", 0.5, 0.3333, 0.126], ["N", 0.6667, 0.6667, 0.126], ["N", 0.8333, 1.0, 0.126], ["N", 0.6667, 0.1667, 0.126], ["N", 0.8333, 0.5, 0.126], ["N", 0.0, 0.8333, 0.126], ["N", 1.0, 0.3333, 0.126], ["Ga", 0.1667, 0.6667, 0.1683], ["Ga", 0.3333, 1.0, 0.1683], ["Ga", 0.1667, 0.1667, 0.1683], ["Ga", 0.3333, 0.5, 0.1683], ["Ga", 0.5, 0.8333, 0.1683], ["Ga", 0.5, 0.3333, 0.1683], ["Ga", 0.6667, 0.6667, 0.1683], ["Ga", 0.8333, 1.0, 0.1683], ["Ga", 0.6667, 0.1667, 0.1683], ["Ga", 0.8333, 0.5, 0.1683], ["Ga", 0.0, 0.8333, 0.1683], ["Ga", 1.0, 0.3333, 0.1683], ["N", 0.0, 0.5, 0.1822], ["N", 0.1667, 0.8333, 0.1822], ["N", 0.0, 0.0, 0.1822], ["N", 0.1667, 0.3333, 0.1822], ["N", 0.3333, 0.6667, 0.1822], ["N", 0.3333, 0.1667, 0.1822], ["N", 0.5, 0.5, 0.1822], ["N", 0.6667, 0.8333, 0.1822], ["N", 0.5, 0.0, 0.1822], ["N", 0.6667, 0.3333, 0.1822], ["N", 0.8333, 0.6667, 0.1822], ["N", 0.8333, 0.1667, 0.1822], ["Ga", 0.0, 0.5, 0.2244], ["Ga", 0.1667, 0.8333, 0.2244], ["Ga", 0.0, 0.0, 0.2244], ["Ga", 0.1667, 0.3333, 0.2244], ["Ga", 0.3333, 0.6667, 0.2244], ["Ga", 0.3333, 0.1667, 0.2244], ["Ga", 0.5, 0.5, 0.2244], ["Ga", 0.6667, 0.8333, 0.2244], ["Ga", 0.5, 0.0, 0.2244], ["Ga", 0.6667, 0.3333, 0.2244], ["Ga", 0.8333, 0.6667, 0.2244], ["Ga", 0.8333, 0.1667, 0.2244], ["N", 0.1667, 0.6667, 0.2383], ["N", 0.3333, 1.0, 0.2383], ["N", 0.1667, 0.1667, 0.2383], ["N", 0.3333, 0.5, 0.2383], ["N", 0.5, 0.8333, 0.2383], ["N", 0.5, 0.3333, 0.2383], ["N", 0.6667, 0.6667, 0.2383], ["N", 0.8333, 1.0, 0.2383], ["N", 0.6667, 0.1667, 0.2383], ["N", 0.8333, 0.5, 0.2383], ["N", 0.0, 0.8333, 0.2383], ["N", 1.0, 0.3333, 0.2383], ["H", 0.3333, 1.0, 0.2603], ["H", 0.1667, 0.1667, 0.2603], ["H", 0.3333, 0.5, 0.2603], ["H", 0.5, 0.8333, 0.2603], ["H", 0.6667, 0.6667, 0.2603], ["H", 0.6667, 0.1667, 0.2603], ["H", 0.8333, 0.5, 0.2603], ["H", 0.0, 0.8333, 0.2603], ["H", 1.0, 0.3333, 0.2603], ["Hf", 0.2568, 0.2841, 0.7876], ["Hf", 0.1014, 0.6895, 0.8291], ["Hf", 0.7235, 0.8971, 0.781], ["O", 0.1764, 0.3429, 0.9592], ["O", 0.6801, 0.501, 0.9098], ["Hf", 0.9868, 0.6611, 0.6717], ["Mg", 0.1507, 0.7465, 0.736], ["O", 0.5291, 0.9856, 0.9603], ["Hf", 0.6504, 0.4938, 0.6699], ["O", 0.0074, 0.9993, 0.9614], ["O", 0.4788, 0.4927, 0.6485], ["O", 0.657, 0.6526, 0.859], ["O", 0.5755, 0.9002, 0.7542], ["N", 0.9672, 0.7306, 0.7515], ["Mg", 0.8612, 0.5435, 0.7772], ["O", 0.0122, 0.499, 0.9573], ["O", 0.3491, 0.6917, 0.6465], ["O", 0.6659, 0.8223, 0.6453], ["O", 0.096, 0.3356, 0.789], ["O", 0.1604, 0.0983, 0.8112], ["O", 0.1705, 0.846, 0.9621], ["Mg", 0.4232, 0.9433, 0.7652], ["O", 0.8015, 0.3469, 0.7621], ["O", 0.8304, 0.0666, 0.8092], ["O", 0.8448, 0.1597, 0.6439], ["O", 0.4017, 0.4043, 0.8151], ["O", 0.3192, 0.1596, 0.6439], ["O", 0.3162, 0.1846, 0.9613], ["O", 0.2572, 0.9527, 0.7477], ["Mg", 0.6978, 0.0411, 0.7221], ["O", 0.6001, 0.7396, 0.8056], ["Hf", 0.8305, 0.8756, 0.6715], ["Hf", 0.2231, 0.5617, 0.787], ["O", 0.1578, 0.7022, 0.6955], ["Mg", 0.1578, 0.0009, 0.6693], ["O", 0.9933, 0.654, 0.9119], ["Hf", 0.9968, 0.3059, 0.9382], ["Hf", 0.2629, 0.356, 0.6815], ["O", 0.8982, 0.9072, 0.8604], ["Hf", 0.6864, 0.8356, 0.875], ["O", 0.4653, 0.0743, 0.8045], ["Hf", 0.0782, 0.9213, 0.772], ["O", 0.6932, 0.9896, 0.9128], ["O", 0.9979, 0.9884, 0.6459], ["O", 0.0775, 0.308, 0.7006], ["Hf", 0.793, 0.6664, 0.7272], ["N", 0.8185, 0.5265, 0.6972], ["Hf", 0.8842, 0.2442, 0.7867], ["O", 0.3993, 0.0858, 0.8587], ["O", 0.2227, 0.1718, 0.698], ["O", 0.4817, 0.998, 0.6458], ["Hf", 0.3532, 0.145, 0.7292], ["O", 0.1426, 0.1168, 0.7524], ["O", 0.3214, 0.6761, 0.9593], ["Hf", 0.9449, 0.3092, 0.6701], ["Hf", 0.8391, 0.9836, 0.9387], ["Hf", 0.5844, 0.1166, 0.8438], ["N", 0.3661, 0.5099, 0.7666], ["Hf", 0.7068, 0.5109, 0.8471], ["O", 0.9683, 0.8212, 0.6913], ["Hf", 0.1724, 0.7062, 0.9387], ["O", 0.9804, 0.4882, 0.6482], ["O", 0.5053, 0.1166, 0.9087], ["N", 0.546, 0.1535, 0.743], ["O", 0.1597, 0.8282, 0.6468], ["O", 0.8295, 0.8223, 0.9114], ["Hf", 0.6599, 0.6472, 0.9332], ["Hf", 0.6986, 0.3329, 0.7215], ["Hf", 0.9823, 0.8019, 0.8832], ["O", 0.8513, 0.1161, 0.7536], ["O", 0.5533, 0.711, 0.9076], ["Hf", 0.8263, 0.4858, 0.9324], ["O", 0.3766, 0.538, 0.7013], ["Mg", 0.4827, 0.8137, 0.9333], ["N", 0.5253, 0.312, 0.6964], ["O", 0.7251, 0.236, 0.8122], ["O", 0.8458, 0.323, 0.9149], ["Mg", 0.0088, 0.1363, 0.7256], ["O", 0.019, 0.5389, 0.7968], ["N", 0.6821, 0.4777, 0.8041], ["O", 0.3398, 0.0108, 0.6912], ["O", 0.6852, 0.3171, 0.9588], ["O", 0.6801, 0.4835, 0.7475], ["N", 0.8443, 0.1559, 0.9603], ["Mg", 0.9613, 0.0095, 0.8246], ["O", 0.4804, 0.8166, 0.6985], ["Mg", 0.5024, 0.6773, 0.6692], ["O", 0.8103, 0.6278, 0.9597], ["Mg", 0.3208, 0.9519, 0.8906], ["O", 0.1562, 0.8465, 0.859], ["Hf", 0.1677, 0.1049, 0.9306], ["O", 0.8237, 0.6472, 0.6443], ["O", 0.6186, 0.9607, 0.8558], ["Hf", 0.4785, 0.1664, 0.6637], ["O", 0.6773, 0.6773, 0.6903], ["O", 0.8395, 0.9974, 0.7026], ["O", 0.1454, 0.9518, 0.9062], ["O", 0.1475, 0.3445, 0.6469], ["O", 0.3197, 0.7995, 0.9104], ["Hf", 0.3392, 0.8292, 0.6735], ["Hf", 0.6543, 0.1406, 0.9338], ["O", 0.2597, 0.6578, 0.8248], ["Mg", 0.3578, 0.3708, 0.9442], ["O", 0.0129, 0.1519, 0.9166], ["Hf", 0.5938, 0.267, 0.783], ["O", 0.321, 0.2665, 0.9082], ["O", 0.634, 0.3157, 0.8612], ["O", 0.6834, 0.818, 0.9611], ["O", 0.6568, 0.7145, 0.7511], ["O", 0.5124, 0.5214, 0.9612], ["O", 0.8986, 0.8888, 0.7889], ["O", 0.4111, 0.265, 0.7673], ["N", 0.2902, 0.7085, 0.7557], ["O", 0.6421, 0.3359, 0.6431], ["Hf", 0.4428, 0.6828, 0.7365], ["O", 0.9138, 0.6273, 0.8526], ["Hf", 0.5506, 0.5564, 0.7887], ["Mg", 0.4727, 0.2522, 0.8886], ["Mg", 0.2713, 0.0157, 0.8273], ["O", 0.7781, 0.2327, 0.6982], ["O", 0.1562, 0.8476, 0.8025]]}, "structure_after_r2scan": {"lattice_angstrom": [[9.567, 5.524, 0.0], [-9.567, 5.524, 0.0], [0.0, 0.0, 46.289]], "sites_fractional": [["Ga", 0.9969, 0.4976, 0.6071], ["Ga", 0.1645, 0.8328, 0.6068], ["Ga", 0.9971, 0.9993, 0.6065], ["Ga", 0.1621, 0.3338, 0.6074], ["Ga", 0.3326, 0.6676, 0.608], ["Ga", 0.3276, 0.1654, 0.6039], ["Ga", 0.4931, 0.4972, 0.6081], ["Ga", 0.6644, 0.8313, 0.6065], ["Ga", 0.4979, 0.9969, 0.6058], ["Ga", 0.6645, 0.3338, 0.6036], ["Ga", 0.8305, 0.6651, 0.605], ["Ga", 0.8311, 0.1627, 0.6052], ["N", 0.1645, 0.6648, 0.5936], ["N", 0.3308, 0.9982, 0.592], ["N", 0.1616, 0.1678, 0.5924], ["N", 0.3299, 0.5, 0.5935], ["N", 0.4986, 0.8321, 0.5925], ["N", 0.4954, 0.334, 0.5918], ["N", 0.6611, 0.6617, 0.5927], ["N", 0.8305, 0.9962, 0.5919], ["N", 0.664, 0.1649, 0.5923], ["N", 0.8333, 0.4992, 0.5918], ["N", 0.9985, 0.8326, 0.5923], ["N", 0.9977, 0.3336, 0.5923], ["Ga", 0.1666, 0.6663, 0.5509], ["Ga", 0.3329, 0.9992, 0.55], ["Ga", 0.1653, 0.1671, 0.5502], ["Ga", 0.3331, 0.5002, 0.5509], ["Ga", 0.4999, 0.833, 0.5503], ["Ga", 0.4992, 0.3344, 0.5498], ["Ga", 0.6654, 0.6657, 0.5505], ["Ga", 0.833, 0.9991, 0.5501], ["Ga", 0.6663, 0.166, 0.55], ["Ga", 0.8343, 0.5004, 0.5498], ["Ga", 0.0002, 0.8335, 0.5502], ["Ga", 0.0002, 0.3339, 0.5503], ["N", 0.0, 0.5, 0.5362], ["N", 0.1667, 0.8333, 0.5362], ["N", 0.0, 0.0, 0.5362], ["N", 0.1667, 0.3333, 0.5362], ["N", 0.3333, 0.6667, 0.5362], ["N", 0.3333, 0.1667, 0.5362], ["N", 0.5, 0.5, 0.5362], ["N", 0.6667, 0.8333, 0.5362], ["N", 0.5, 0.0, 0.5362], ["N", 0.6667, 0.3333, 0.5362], ["N", 0.8333, 0.6667, 0.5362], ["N", 0.8333, 0.1667, 0.5362], ["Ga", 0.0, 0.5, 0.4939], ["Ga", 0.1667, 0.8333, 0.4939], ["Ga", 0.0, 0.0, 0.4939], ["Ga", 0.1667, 0.3333, 0.4939], ["Ga", 0.3333, 0.6667, 0.4939], ["Ga", 0.3333, 0.1667, 0.4939], ["Ga", 0.5, 0.5, 0.4939], ["Ga", 0.6667, 0.8333, 0.4939], ["Ga", 0.5, 0.0, 0.4939], ["Ga", 0.6667, 0.3333, 0.4939], ["Ga", 0.8333, 0.6667, 0.4939], ["Ga", 0.8333, 0.1667, 0.4939], ["N", 0.1667, 0.6667, 0.4801], ["N", 0.3333, 1.0, 0.4801], ["N", 0.1667, 0.1667, 0.4801], ["N", 0.3333, 0.5, 0.4801], ["N", 0.5, 0.8333, 0.4801], ["N", 0.5, 0.3333, 0.4801], ["N", 0.6667, 0.6667, 0.4801], ["N", 0.8333, 1.0, 0.4801], ["N", 0.6667, 0.1667, 0.4801], ["N", 0.8333, 0.5, 0.4801], ["N", 0.0, 0.8333, 0.4801], ["N", 1.0, 0.3333, 0.4801], ["Ga", 0.1667, 0.6667, 0.4378], ["Ga", 0.3333, 1.0, 0.4378], ["Ga", 0.1667, 0.1667, 0.4378], ["Ga", 0.3333, 0.5, 0.4378], ["Ga", 0.5, 0.8333, 0.4378], ["Ga", 0.5, 0.3333, 0.4378], ["Ga", 0.6667, 0.6667, 0.4378], ["Ga", 0.8333, 1.0, 0.4378], ["Ga", 0.6667, 0.1667, 0.4378], ["Ga", 0.8333, 0.5, 0.4378], ["Ga", 0.0, 0.8333, 0.4378], ["Ga", 1.0, 0.3333, 0.4378], ["N", 0.0, 0.5, 0.424], ["N", 0.1667, 0.8333, 0.424], ["N", 0.0, 0.0, 0.424], ["N", 0.1667, 0.3333, 0.424], ["N", 0.3333, 0.6667, 0.424], ["N", 0.3333, 0.1667, 0.424], ["N", 0.5, 0.5, 0.424], ["N", 0.6667, 0.8333, 0.424], ["N", 0.5, 0.0, 0.424], ["N", 0.6667, 0.3333, 0.424], ["N", 0.8333, 0.6667, 0.424], ["N", 0.8333, 0.1667, 0.424], ["Ga", 0.0, 0.5, 0.3817], ["Ga", 0.1667, 0.8333, 0.3817], ["Ga", 0.0, 0.0, 0.3817], ["Ga", 0.1667, 0.3333, 0.3817], ["Ga", 0.3333, 0.6667, 0.3817], ["Ga", 0.3333, 0.1667, 0.3817], ["Ga", 0.5, 0.5, 0.3817], ["Ga", 0.6667, 0.8333, 0.3817], ["Ga", 0.5, 0.0, 0.3817], ["Ga", 0.6667, 0.3333, 0.3817], ["Ga", 0.8333, 0.6667, 0.3817], ["Ga", 0.8333, 0.1667, 0.3817], ["N", 0.1667, 0.6667, 0.3679], ["N", 0.3333, 1.0, 0.3679], ["N", 0.1667, 0.1667, 0.3679], ["N", 0.3333, 0.5, 0.3679], ["N", 0.5, 0.8333, 0.3679], ["N", 0.5, 0.3333, 0.3679], ["N", 0.6667, 0.6667, 0.3679], ["N", 0.8333, 1.0, 0.3679], ["N", 0.6667, 0.1667, 0.3679], ["N", 0.8333, 0.5, 0.3679], ["N", 0.0, 0.8333, 0.3679], ["N", 1.0, 0.3333, 0.3679], ["H", 0.3333, 1.0, 0.3458], ["H", 0.1667, 0.1667, 0.3458], ["H", 0.3333, 0.5, 0.3458], ["H", 0.5, 0.8333, 0.3458], ["H", 0.6667, 0.6667, 0.3458], ["H", 0.6667, 0.1667, 0.3458], ["H", 0.8333, 0.5, 0.3458], ["H", 0.0, 0.8333, 0.3458], ["H", 1.0, 0.3333, 0.3458], ["Ga", 0.0048, 0.502, 0.0003], ["Ga", 0.1705, 0.8391, 0.0013], ["Ga", 0.0028, 0.0022, 0.0008], ["Ga", 0.1703, 0.3347, 0.9997], ["Ga", 0.3372, 0.6683, 0.9988], ["Ga", 0.3339, 0.1692, 0.9998], ["Ga", 0.5077, 0.5058, 0.9996], ["Ga", 0.669, 0.8332, 0.0001], ["Ga", 0.5033, 0.9992, 0.9998], ["Ga", 0.67, 0.3332, 0.9992], ["Ga", 0.8356, 0.666, 0.9993], ["Ga", 0.835, 0.1661, 0.0004], ["N", 0.1701, 0.6687, 0.0136], ["N", 0.339, 0.0052, 0.0138], ["N", 0.1678, 0.169, 0.0146], ["N", 0.3379, 0.5019, 0.013], ["N", 0.5027, 0.8321, 0.0138], ["N", 0.5047, 0.3367, 0.0128], ["N", 0.6718, 0.669, 0.0139], ["N", 0.834, 0.999, 0.0142], ["N", 0.6689, 0.1679, 0.014], ["N", 0.8372, 0.5002, 0.0133], ["N", 0.0001, 0.8332, 0.0137], ["N", 0.004, 0.3358, 0.0136], ["Ga", 0.1673, 0.6667, 0.0559], ["Ga", 0.3347, 0.0013, 0.0559], ["Ga", 0.1668, 0.1672, 0.0563], ["Ga", 0.334, 0.5004, 0.0555], ["Ga", 0.5003, 0.8331, 0.0558], ["Ga", 0.5008, 0.3339, 0.0554], ["Ga", 0.6674, 0.6671, 0.056], ["Ga", 0.8332, 0.9997, 0.0561], ["Ga", 0.6668, 0.1669, 0.0559], ["Ga", 0.8338, 0.4999, 0.0557], ["Ga", 0.9994, 0.833, 0.056], ["Ga", 0.0007, 0.3337, 0.0559], ["N", 0.0, 0.5, 0.0699], ["N", 0.1667, 0.8333, 0.0699], ["N", 0.0, 0.0, 0.0699], ["N", 0.1667, 0.3333, 0.0699], ["N", 0.3333, 0.6667, 0.0699], ["N", 0.3333, 0.1667, 0.0699], ["N", 0.5, 0.5, 0.0699], ["N", 0.6667, 0.8333, 0.0699], ["N", 0.5, 0.0, 0.0699], ["N", 0.6667, 0.3333, 0.0699], ["N", 0.8333, 0.6667, 0.0699], ["N", 0.8333, 0.1667, 0.0699], ["Ga", 0.0, 0.5, 0.1122], ["Ga", 0.1667, 0.8333, 0.1122], ["Ga", 0.0, 0.0, 0.1122], ["Ga", 0.1667, 0.3333, 0.1122], ["Ga", 0.3333, 0.6667, 0.1122], ["Ga", 0.3333, 0.1667, 0.1122], ["Ga", 0.5, 0.5, 0.1122], ["Ga", 0.6667, 0.8333, 0.1122], ["Ga", 0.5, 0.0, 0.1122], ["Ga", 0.6667, 0.3333, 0.1122], ["Ga", 0.8333, 0.6667, 0.1122], ["Ga", 0.8333, 0.1667, 0.1122], ["N", 0.1667, 0.6667, 0.126], ["N", 0.3333, 1.0, 0.126], ["N", 0.1667, 0.1667, 0.126], ["N", 0.3333, 0.5, 0.126], ["N", 0.5, 0.8333, 0.126], ["N", 0.5, 0.3333, 0.126], ["N", 0.6667, 0.6667, 0.126], ["N", 0.8333, 1.0, 0.126], ["N", 0.6667, 0.1667, 0.126], ["N", 0.8333, 0.5, 0.126], ["N", 0.0, 0.8333, 0.126], ["N", 1.0, 0.3333, 0.126], ["Ga", 0.1667, 0.6667, 0.1683], ["Ga", 0.3333, 1.0, 0.1683], ["Ga", 0.1667, 0.1667, 0.1683], ["Ga", 0.3333, 0.5, 0.1683], ["Ga", 0.5, 0.8333, 0.1683], ["Ga", 0.5, 0.3333, 0.1683], ["Ga", 0.6667, 0.6667, 0.1683], ["Ga", 0.8333, 1.0, 0.1683], ["Ga", 0.6667, 0.1667, 0.1683], ["Ga", 0.8333, 0.5, 0.1683], ["Ga", 0.0, 0.8333, 0.1683], ["Ga", 1.0, 0.3333, 0.1683], ["N", 0.0, 0.5, 0.1822], ["N", 0.1667, 0.8333, 0.1822], ["N", 0.0, 0.0, 0.1822], ["N", 0.1667, 0.3333, 0.1822], ["N", 0.3333, 0.6667, 0.1822], ["N", 0.3333, 0.1667, 0.1822], ["N", 0.5, 0.5, 0.1822], ["N", 0.6667, 0.8333, 0.1822], ["N", 0.5, 0.0, 0.1822], ["N", 0.6667, 0.3333, 0.1822], ["N", 0.8333, 0.6667, 0.1822], ["N", 0.8333, 0.1667, 0.1822], ["Ga", 0.0, 0.5, 0.2244], ["Ga", 0.1667, 0.8333, 0.2244], ["Ga", 0.0, 0.0, 0.2244], ["Ga", 0.1667, 0.3333, 0.2244], ["Ga", 0.3333, 0.6667, 0.2244], ["Ga", 0.3333, 0.1667, 0.2244], ["Ga", 0.5, 0.5, 0.2244], ["Ga", 0.6667, 0.8333, 0.2244], ["Ga", 0.5, 0.0, 0.2244], ["Ga", 0.6667, 0.3333, 0.2244], ["Ga", 0.8333, 0.6667, 0.2244], ["Ga", 0.8333, 0.1667, 0.2244], ["N", 0.1667, 0.6667, 0.2383], ["N", 0.3333, 1.0, 0.2383], ["N", 0.1667, 0.1667, 0.2383], ["N", 0.3333, 0.5, 0.2383], ["N", 0.5, 0.8333, 0.2383], ["N", 0.5, 0.3333, 0.2383], ["N", 0.6667, 0.6667, 0.2383], ["N", 0.8333, 1.0, 0.2383], ["N", 0.6667, 0.1667, 0.2383], ["N", 0.8333, 0.5, 0.2383], ["N", 0.0, 0.8333, 0.2383], ["N", 1.0, 0.3333, 0.2383], ["H", 0.3333, 1.0, 0.2603], ["H", 0.1667, 0.1667, 0.2603], ["H", 0.3333, 0.5, 0.2603], ["H", 0.5, 0.8333, 0.2603], ["H", 0.6667, 0.6667, 0.2603], ["H", 0.6667, 0.1667, 0.2603], ["H", 0.8333, 0.5, 0.2603], ["H", 0.0, 0.8333, 0.2603], ["H", 1.0, 0.3333, 0.2603], ["Hf", 0.2509, 0.2793, 0.7875], ["Hf", 0.1029, 0.6934, 0.8307], ["Hf", 0.7268, 0.8991, 0.7814], ["O", 0.1751, 0.3486, 0.9589], ["O", 0.7142, 0.5352, 0.905], ["Hf", 0.991, 0.6633, 0.6727], ["Mg", 0.1503, 0.7435, 0.7369], ["O", 0.5277, 0.9947, 0.961], ["Hf", 0.6538, 0.4933, 0.6709], ["O", 0.0049, 0.0126, 0.9613], ["O", 0.4797, 0.4933, 0.6496], ["O", 0.5973, 0.5906, 0.851], ["O", 0.5684, 0.8933, 0.7569], ["N", 0.9657, 0.7271, 0.7527], ["Mg", 0.8601, 0.541, 0.7788], ["O", 0.0153, 0.5053, 0.9578], ["O", 0.353, 0.6914, 0.6476], ["O", 0.6689, 0.82, 0.6459], ["O", 0.0928, 0.3352, 0.788], ["O", 0.1512, 0.092, 0.8111], ["O", 0.1769, 0.8488, 0.9621], ["Mg", 0.42, 0.9417, 0.7662], ["O", 0.8066, 0.3443, 0.7624], ["O", 0.832, 0.0665, 0.8112], ["O", 0.8463, 0.1624, 0.6441], ["O", 0.3753, 0.3681, 0.8208], ["O", 0.3203, 0.1594, 0.644], ["O", 0.3146, 0.1926, 0.9614], ["O", 0.2557, 0.9511, 0.748], ["Mg", 0.6864, 0.027, 0.7219], ["O", 0.6124, 0.7663, 0.8141], ["Hf", 0.8334, 0.8723, 0.6724], ["Hf", 0.2183, 0.5602, 0.789], ["O", 0.1621, 0.7025, 0.6962], ["Mg", 0.1587, 1.0, 0.6698], ["O", 0.0081, 0.6595, 0.9125], ["Hf", 0.9956, 0.3116, 0.9376], ["Hf", 0.2665, 0.3574, 0.6825], ["O", 0.8572, 0.8699, 0.8589], ["Hf", 0.6493, 0.8012, 0.86], ["O", 0.4584, 0.0749, 0.8041], ["Hf", 0.0769, 0.921, 0.7725], ["O", 0.6824, 0.0031, 0.9147], ["O", 0.9983, 0.9888, 0.6461], ["O", 0.0811, 0.3086, 0.7014], ["Hf", 0.7866, 0.6589, 0.73], ["N", 0.8217, 0.5262, 0.6977], ["Hf", 0.8809, 0.2393, 0.7874], ["O", 0.395, 0.0848, 0.8586], ["O", 0.2293, 0.1743, 0.6981], ["O", 0.4851, 0.9984, 0.6461], ["Hf", 0.357, 0.144, 0.7293], ["O", 0.1358, 0.1155, 0.753], ["O", 0.3334, 0.682, 0.9591], ["Hf", 0.9501, 0.3105, 0.6703], ["Hf", 0.8352, 0.9911, 0.9351], ["Hf", 0.5764, 0.112, 0.8423], ["N", 0.3779, 0.5199, 0.7749], ["Hf", 0.7127, 0.4969, 0.8502], ["O", 0.9778, 0.8263, 0.6911], ["Hf", 0.1846, 0.7108, 0.9392], ["O", 0.9838, 0.489, 0.6485], ["O", 0.4888, 0.1232, 0.9114], ["N", 0.5472, 0.1512, 0.743], ["O", 0.1627, 0.8282, 0.6471], ["O", 0.8568, 0.8323, 0.9159], ["Hf", 0.6708, 0.6618, 0.931], ["Hf", 0.7072, 0.3318, 0.7216], ["Hf", 0.9799, 0.7958, 0.8863], ["O", 0.8405, 0.1018, 0.7554], ["O", 0.5752, 0.7223, 0.9015], ["Hf", 0.8347, 0.4957, 0.9326], ["O", 0.3812, 0.5352, 0.7045], ["Mg", 0.4971, 0.8279, 0.9312], ["N", 0.5302, 0.3116, 0.6968], ["O", 0.7208, 0.2337, 0.8119], ["O", 0.8446, 0.3309, 0.9149], ["Mg", 0.002, 0.1346, 0.7264], ["O", 0.0148, 0.539, 0.8], ["N", 0.6746, 0.4732, 0.8067], ["O", 0.3434, 0.0104, 0.6915], ["O", 0.6887, 0.3306, 0.959], ["O", 0.6868, 0.4749, 0.7491], ["N", 0.8457, 0.1643, 0.96], ["Mg", 0.9556, 0.9998, 0.826], ["O", 0.4864, 0.8204, 0.7003], ["Mg", 0.5066, 0.6782, 0.6713], ["O", 0.8117, 0.6316, 0.9597], ["Mg", 0.3185, 0.9548, 0.8912], ["O", 0.1508, 0.8527, 0.8597], ["Hf", 0.165, 0.1105, 0.9307], ["O", 0.8271, 0.6497, 0.645], ["O", 0.5977, 0.9519, 0.8544], ["Hf", 0.4793, 0.1663, 0.664], ["O", 0.6801, 0.6761, 0.6917], ["O", 0.8385, 0.9936, 0.7032], ["O", 0.1464, 0.9582, 0.9067], ["O", 0.1503, 0.3444, 0.6475], ["O", 0.326, 0.8033, 0.9098], ["Hf", 0.3445, 0.8298, 0.6748], ["Hf", 0.6467, 0.1495, 0.9339], ["O", 0.2606, 0.6597, 0.8267], ["Mg", 0.3574, 0.3786, 0.9434], ["O", 0.01, 0.1583, 0.9154], ["Hf", 0.5915, 0.2688, 0.7821], ["O", 0.3158, 0.2733, 0.9078], ["O", 0.6338, 0.3039, 0.8631], ["O", 0.6796, 0.8247, 0.9591], ["O", 0.6643, 0.724, 0.7528], ["O", 0.5203, 0.5282, 0.959], ["O", 0.8963, 0.8831, 0.7902], ["O", 0.4065, 0.2621, 0.7673], ["N", 0.2871, 0.701, 0.757], ["O", 0.6424, 0.3361, 0.6432], ["Hf", 0.4466, 0.6763, 0.7404], ["O", 0.9168, 0.6265, 0.8547], ["Hf", 0.5328, 0.5478, 0.8063], ["Mg", 0.4549, 0.2446, 0.8866], ["Mg", 0.2658, 0.0168, 0.8276], ["O", 0.7862, 0.2309, 0.6988], ["O", 0.1551, 0.8467, 0.8029]]}, "definitions": "The barrier for holes is the channel's valence edge less the insulator's, and that for electrons is the insulator's conduction edge less the channel's. By our own rule, the glass's valence edge passes over one filled level for every 20 anions, which in oxides usually puts it 0.2 to 0.7 eV under the highest, and with nitrogen can put it further. Its conduction edge passes over up to as many empty levels that are spread over fewer than ten atoms.", "run_times": ["r²SCAN and HSE06 on the channel's crystal (4 atoms): 11 s on 16 vCPUs (Intel Xeon).", "melt, quench and vibrations of the glass with PET-MAD, 6 runs (105 atoms): 1,005 to 2,029 s each on 4 vCPUs (AMD EPYC, Intel Xeon).", "r²SCAN relaxation of the glass in the DFT code, 6 runs (105 atoms): 197 to 789 s each on 16 vCPUs (Intel Xeon).", "levels of the glass in the DFT code, once with HSE06 and twice with dielectric-dependent PBE0, 6 runs (105 atoms): 624 to 1,485 s each on 16 vCPUs (Intel Xeon).", "melt and quench of the insulator on the channel with PET-MAD, 10 runs (289 atoms): 1,126 to 2,081 s each on 16 vCPUs (AMD EPYC).", "r²SCAN relaxation of the stack in the DFT code, 10 runs (379 atoms): 362 to 1,571 s each on 16 vCPUs (Intel Xeon)."]}